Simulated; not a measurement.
{"formula": "TiSe2", "space_group": "R-3m", "property": "orbital make-up of the electronic states", "method": {"name": "r²SCAN+rVV10, with Löwdin's projections of the states", "program": "our DFT code", "known_error": "In our tests on 61 crystals, our DFT code and VASP agreed within 0.05 eV on a centre and 1 point on a share nine times in ten, but another choice of orbitals often changes a share by 10 to 60% of itself, and typically moves a centre by 0.1 eV, or by 0.3 for an early metal's d and 0.7 for a metal's p."}, "notes": ["Our DFT code projects the states on free atoms' orbitals, made orthogonal by Löwdin's method, and our own script averages over energy, so counts and shares are approximate.", "A shell's centre is the mean energy of the middle 80% of its filled states, over all its element's atoms, and its marks are the means around their 10% and 90% points. Its count includes its share of the bonds, so a formally empty shell has one too.", "Energies are from the Fermi level, and states are counted down to −17 eV. A shell may have gaps between its marks, so its centre is a mean and needn't be a level. Weight in a distant band can pull a mark far out, and the centre too.", "Densities of states are of both spins, and are converged to about 5%, except beside narrow peaks and in dips. Those at the Fermi level are averaged over about 0.1 eV, so beside a steep edge they take in its tail.", "The rest of the states lies in shells that aren't named, such as most elements' outer s, or in no orbital, as between the atoms. Most metals' empty p shells aren't projected on, so their neighbours' counts and shares take in part of that weight.", "These states are calculated without spin–orbit coupling, which would split Se 4p."], "caution": "The crystal's structure or ground state is in some doubt; see the notes after the results.", "values": {"filled_shells": {"Ti 3d": {"electrons_per_atom": 2.7, "centre_eV": -2.99, "lower_mark_eV": null, "upper_mark_eV": -1.4}, "Se 4p": {"electrons_per_atom": 4.5, "centre_eV": -2.97, "lower_mark_eV": -4.7, "upper_mark_eV": -1.3}}, "states_at_the_fermi_level_per_eV_per_atom": 0.18, "mean_states_per_eV_per_atom_in_ranges_from_the_fermi_level": {"−1.5 to 0 eV": 0.36, "−0.3 to 0 eV": 0.1, "0 to 0.3 eV": 0.36, "0 to 1.5 eV": 0.91}, "shares_at_the_fermi_level_percent": {"Ti 3d": 67, "Se 4p": 29, "the rest": 4}, "states_at_the_fermi_level_per_eV_per_atom_of_its_element": {"Ti 3d": 0.37, "Se 4p": 0.08}}, "structure": {"cell": {"a": 3.541, "c": 18.834}, "sites": [["Ti", "3a", 0, 0, 0], ["Se", "6c", 0, 0, 0.2524]], "relaxed_in": "r²SCAN+rVV10", "starting_structure": "a calculated one from the Alexandria database"}, "ground_state": {"method": "r²SCAN+rVV10", "program": "our DFT code", "energy_above_hull_meV_per_atom": 11, "magnetic_order": "none"}, "notes_on_the_results": {"notes": ["Part of Ti 3d lies far down, among the s bands, which pull its lower mark down to −7.1 eV, so that isn't given as a value.", "Within 1.5 eV of the Fermi level the density of states, per eV and atom and averaged over about 0.1 eV, is highest (2.52) at +1.40 eV. Within 1.5 eV of the Fermi level it is lowest (0.091) at −0.15 eV.", "The remaining notes are on the crystal's structure and ground state.", "The crystal's relaxation began in space group C2/m with 3 atoms in the primitive cell, and ended within 0.03 Å of the higher symmetry of space group R-3m.", "The crystal lies 11 meV per atom above another structure of this formula, in space group P-3m1."]}, "run_times": {"this_property": ["Our DFT code, r²SCAN+rVV10 single point with density of states (3 atoms, 864 k-points, 5,324-point k-mesh for the density of states): 14 s on 16 vCPUs (AMD EPYC)."]}}